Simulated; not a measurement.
{"formula": "DyNiSb", "space_group": "F-43m", "property": "relaxed structure and ground state", "method": {"name": "PBE", "program": "our DFT code", "in_general": "The crystal is relaxed with density functional theory in our DFT code, a plane-wave PAW code, using PBE, a GGA functional, with spin. DFT starts from a learned potential's guess (PET-MAD or PET-OMat) where that lies near the starting structure, and from the starting structure too where the guess goes far. A few collinear magnetic orders are tried wherever a moment survives, and the relaxation keeps the starting symmetry unless such an order lowers it. All this is at 0 K, for perfectly ordered crystals, without zero-point energy, spin–orbit coupling, a Hubbard U or long-range dispersion forces.", "caveats": ["Holding 4f in the core can leave false steps in formation energy against La and Lu, which keep it in the valence. We haven't measured them in PBE. A frozen 4f shell overstates the lanthanides' contraction. In our r²SCAN tests against measured cells, insulators' volumes were typically 2% too large with Pr or Nd and 1 to 2% too small with Dy to Tm, against 0.5% too large with Y, La or Lu.", "Our PAW files hold the 4f electrons of Dy in the core, as those of a trivalent ion, so its 4f moments and levels are left out unless a method treats that shell by name."]}, "notes": ["Dy is calculated as trivalent, with its 4f electrons held in the core, so their moment and levels are left out. Its PAW file is pslibrary's, regenerated by Quantum ESPRESSO 7.5's atomic code with an added f projector that was set by agreement with VASP.", "Holding 4f in the core can leave false steps in formation energy against La and Lu, which keep it in the valence. We haven't measured them in PBE. A frozen 4f shell overstates the lanthanides' contraction. In our r²SCAN tests against measured cells, insulators' volumes were typically 2% too large with Pr or Nd and 1 to 2% too small with Dy to Tm, against 0.5% too large with Y, La or Lu."], "values": {"volume_Å3_per_atom": 21.38, "density_g_per_cm3": 8.88, "formation_energy_eV_per_atom": -0.905, "band_gap_eV": 0.31, "least_direct_gap_eV": 1.17, "magnetic_order_without_4f_moments": "none"}, "structure": {"cell": {"a": 6.354}, "sites": [["Dy", "4a", 0, 0, 0], ["Ni", "4c", 0.25, 0.25, 0.25], ["Sb", "4b", 0.5, 0.5, 0.5]], "relaxed_in": "PBE", "starting_structure": "a measured one from the Crystallography Open Database", "before_relaxation": {"space_group": "F-43m", "cell": {"a": 6.308}, "sites": [["Dy", "4a", 0, 0, 0], ["Ni", "4c", 0.25, 0.25, 0.25], ["Sb", "4b", 0.5, 0.5, 0.5]]}}, "measured": ["Measured at an unlisted temperature: a = 6.308 Å (Proc. Rare Earth Res. Conf., 11th 2, 642, 1974; COD 1524279). The relaxed volume is 2.2% larger."], "notes_on_the_results": {"notes": ["Relaxed DyNiSb: space group F-43m, 3 atoms in the primitive cell, 21.38 Å³ per atom, 8.88 g/cm³", "Neighbours: Dy has 4 Ni at 2.75 Å and 6 Sb at 3.18 Å. Ni has 4 Sb at 2.75 Å and 4 Dy at 2.75 Å. Sb has 4 Ni at 2.75 Å and 6 Dy at 3.18 Å.", "Formation energy: −0.905 eV per atom, from hcp Dy (space group P6_3/mmc), ferromagnetic fcc Ni (space group Fm-3m) and rhombohedral Sb (space group R-3m).", "Magnetism: no moments survive from a start with parallel spins. Dy's 4f moment is left out, since its 4f electrons are held in the core.", "Band gap (PBE): 0.31 eV, indirect, from Γ to X. The least direct gap is 1.17 eV, at a point near k = (0.17, 0.06, 0). Here k is in the reciprocal axes of the conventional cell."]}, "run_times": {"this_calculation": ["Our DFT code, PBE single point, 5 runs (3 atoms): from 1 s (9×9×9 k-mesh) to 4 s (5×5×5 k-mesh, spin-polarised) on 4 vCPUs, summing to 9 s.", "Our DFT code, PBE relaxation (3 atoms, 7×7×7 k-mesh, 4 steps): 4 s on 4 vCPUs (AMD EPYC).", "Our DFT code, PBE single point with band energies, 3 runs (3 atoms, 7×7×7 k-mesh): from 1 s (bands at 11 k-points) to 2 s (bands at 15 k-points) on 4 vCPUs (AMD EPYC), summing to 5 s.", "Together these used 72 vCPU-seconds."]}}